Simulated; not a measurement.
{"formula": "SrSn4Te5", "space_group": "Immm", "property": "large polarons", "method": {"name": "r²SCAN+rVV10, by Fröhlich's model and Feynman's solution of it, from the band masses, the Born charges and the vibrations at Γ, with the response to a field in r²SCAN", "program": "dft", "known_error": "In our tests on six simple semiconductors and halides, the electrons' coupling lay within 20% of the value that follows from measurements in five (listed by Devreese, arXiv:cond-mat/0004497) and was half of it in CuCl (whose measured phonon we took from memory), and holes, edges of d or f bands and compounds of Pb, Bi or Po weren't tested."}, "notes": ["The values leave out spin–orbit coupling.", "The remaining notes are on the crystal's structure and ground state.", "The ground state's two gaps alone don't show whether spin–orbit coupling has inverted the bands.", "Without spin–orbit coupling, a narrow gap in r²SCAN+rVV10 of a compound of Sb, Te, Hg or Tl can be too wide as well as too narrow.", "With spin–orbit coupling a gap in r²SCAN+rVV10 is usually too narrow, unless the bands are inverted, so it needn't be nearer the real one than the gap without."], "caution": "Some of these results are doubtful; see the notes after them.", "values": {"electron_frohlich_coupling": null, "electron_polaron_binding_meV": null, "electron_polaron_mass_m_e": null, "hole_frohlich_coupling": null, "hole_polaron_binding_meV": null, "hole_polaron_mass_m_e": null, "mean_longitudinal_polar_phonon_meV": null}, "structure": {"cell": {"a": 4.526, "b": 6.401, "c": 22.737}, "sites": [["Sr", "2a", 0, 0, 0], ["Sn", "4i", 0, 0, 0.2024], ["Sn", "4i", 0, 0, 0.3989], ["Te", "2d", 0.5, 0, 0.5], ["Te", "4j", 0.5, 0, 0.1054], ["Te", "4j", 0.5, 0, 0.3013]], "relaxed_in": "r²SCAN+rVV10", "starting_structure": "a calculated one from the Alexandria database"}, "ground_state": {"method": "r²SCAN+rVV10", "program": "dft", "energy_above_hull_meV_per_atom": 28, "magnetic_order": "none"}, "notes_on_the_results": {"notes": ["A vibration at Γ is imaginary, at 32i cm⁻¹, so the crystal would distort. That vibration's kinetic energy is 54% Sn and 46% Te. The model can't be solved with that vibration. ε∞, which doesn't depend on the vibrations, is 28.48."]}, "run_times": {"this_property": ["r²SCAN+rVV10 finite-difference Γ-point phonons with their ground state, 2 runs (10 atoms): 81 s (120 k-points) and 3.5 min (480 k-points) on 16 vCPUs (AMD EPYC).", "r²SCAN DFPT permittivity and Born charges with their ground state (10 atoms, 120 k-points, 540-point k-mesh for the density and further k-points of its own for the field's response): 3.3 min on 16 vCPUs (AMD EPYC).", "r²SCAN+rVV10 single point with band energies, 2 runs (10 atoms, 80 k-points): 10 s (bands at 91 k-points) and 13 s (bands at 99 k-points) on 16 vCPUs (AMD EPYC).", "r²SCAN+rVV10 single point with band energies, 7 runs (10 atoms, 80 k-points): from 11 s to 20 s (both of those: bands at 17 k-points) on 4 vCPUs (Intel Xeon), summing to 1.7 min.", "Together these used 2.4 vCPU-hours."]}}